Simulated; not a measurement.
{"material": "amorphous SiO₂/largely crystalline HfO₂ with an oxide layer of 50% Sn and 50% Te", "family": "dipole layers between amorphous silica and largely crystalline hafnia", "design": {"dopant": "Sn", "codopant": "Te", "share": 50}, "added_cations_1e14_per_cm2": {"Sn": 3.63, "Te": 3.63}, "method": "Learned potentials made this structure. NEP89 quenched the two films, and PET-MAD relaxed them, and then, with every mass set to 25 u, melted the middle of the stack at 5000 K, held it at 3200 K for 4.5 ps, cooled it to 1400 K in 9 ps and then to 100 K, and relaxed it. r²SCAN at 500 eV (PAW, Γ point, dipole correction) then relaxed it for up to 12 steps, towards 0.12 eV/Å. Atoms tagged 0 stayed where the potentials put them, and those tagged 2 moved as one body. The undoped stacks' and crystalline oxides' values were calculated beforehand in the DFT code, with the same PAW files. A threshold shift is the vacuum step of a blank, which is the same stack with a layer of HfO₂, less this stack's.", "check_against_measurements": "This method missed its check: for six elements, differences between mean shifts were 0.32 V off, where 0.25 was allowed and predicting no change gives 0.44. That supports a large change's direction, and not its size. The other quantities are unchecked. No measured shift was compared for Sn. No measured shift was compared for Te.", "limits": "There is no silicon channel, gate metal or fixed charge, and the layer was put at the interface by hand. The potentials have no explicit long-range electrostatics. PET-MAD's energies favour large dipoles more than r²SCAN's do, so it probably exaggerates differences between layers. The slab's free faces can set its gap. The melt's height is fixed by an assumed volume for each oxide, which the added thickness mostly repeats.", "note": "This is one small glass. Its step scatters from glass to glass by 0.6 to 1.2 V, depending on the layer, so only the mean of many is a prediction. A state's shares are as the DFT code divides it among the atoms, and another division would give other shares.", "zero_of_the_shifts": "The blank only adds HfO₂ to HfO₂, which should shift nothing, yet its vacuum step lies 0.26 ± 0.05 V from that of the stack with no layer, for an unknown cause. So the zero of these shifts is unsure by about that much, and those from the blank were mostly more negative than the measured ones.", "threshold_shift_of_all_cells_V": {"mean": -0.39, "standard_error": 0.078, "cells": 126, "mean_from_the_stack_with_no_layer": -0.134}, "r2SCAN": {"vacuum_step_hafnia_less_silica_eV": -1.679, "slab_gap_eV": 3.545, "highest_filled_state_shares": {"O": 0.96, "Si": 0.0, "Hf": 0.03, "Te": 0.0, "Sn": 0.0}, "lowest_empty_state_shares": {"O": 0.45, "Si": 0.0, "Hf": 0.08, "Te": 0.42, "Sn": 0.04}, "threshold_shift_V": 0.256, "largest_force_left_eV_per_angstrom": 0.627, "dopants": {"Sn": {"effective_coordination_number": 5.06, "oxygen_bond_angstrom": 2.014, "share_of_its_oxygens_on_Si": 0.33, "share_of_its_oxygens_on_Hf": 0.44}, "Te": {"effective_coordination_number": 3.15, "oxygen_bond_angstrom": 1.903, "share_of_its_oxygens_on_Si": 0.23, "share_of_its_oxygens_on_Hf": 0.62}}, "Si_O_Si_bridges": 42, "oxygens_on_one_Si": 12, "O_O_bonds": 0}, "structure_from_the_learned_potentials": {"cell_angstrom": [10.5, 10.5, 30.0], "elements": "O O Si O O O O O O Si Si O Si Si Si O O O Si O O O Si O O O Si Si O O Si O O O Si O Si O O Si O O O O O Si O Si O Si Si O O Si Si Si O O O O O Si O O O O Si Si O O O O Hf Hf O Hf O O Hf O Hf O O Hf Hf O Hf O Hf O O O O O O Hf O O O O O Hf O Hf O O Hf Hf O O Hf O O O O O O O O O Hf O O O O Hf O O Hf Hf Hf O O Hf O Hf Hf O O O O O Hf O O O O O O O O O O Te Te O O O Sn Te Te O Sn O O Sn O Sn", "tags": "100001000111110101000100000111101001000111011101100111001001000100101010111212121111222121222211111122111121212122212122121122121111222222221122111111111111111111111111", "positions_angstrom": [[5.357, 4.066, 10.338], [2.27, 1.735, 8.596], [4.449, 5.534, 6.398], [8.019, 7.15, 5.406], [8.524, 3.012, 6.63], [9.811, 5.462, 10.495], [5.318, 6.712, 5.658], [0.569, 9.319, 8.846], [6.514, 10.289, 7.896], [2.913, 0.841, 9.805], [4.29, 9.644, 13.714], [5.863, 8.582, 9.987], [9.993, 4.573, 14.191], [1.851, 0.398, 12.616], [6.81, 8.898, 8.714], [7.219, 8.89, 16.872], [5.598, 1.404, 6.033], [8.338, 9.025, 9.325], [6.651, 0.181, 6.298], [6.735, 7.722, 7.604], [9.37, 0.597, 8.05], [5.114, 8.851, 12.582], [8.494, 4.187, 7.743], [1.124, 5.967, 8.522], [9.398, 8.479, 7.097], [2.342, 7.92, 7.375], [1.857, 1.486, 7.008], [10.007, 3.809, 10.306], [4.04, 1.742, 10.618], [4.434, 9.036, 15.216], [7.009, 5.109, 14.6], [7.057, 4.287, 8.443], [3.096, 6.354, 13.324], [2.818, 5.676, 6.304], [5.484, 4.293, 8.788], [0.716, 5.142, 13.292], [4.62, 2.615, 6.531], [8.17, 0.663, 5.861], [8.886, 5.684, 7.327], [5.848, 7.932, 11.49], [2.735, 9.708, 13.228], [5.017, 6.532, 11.472], [1.88, 10.378, 6.776], [5.986, 2.595, 12.403], [9.313, 2.764, 11.276], [0.928, 5.613, 10.099], [4.791, 5.529, 7.994], [1.514, 6.542, 12.848], [7.386, 7.714, 11.978], [1.972, 9.331, 8.01], [1.638, 6.504, 7.055], [6.828, 3.603, 15.208], [2.429, 1.889, 13.096], [4.412, 5.617, 12.688], [9.27, 1.555, 6.726], [6.573, 7.714, 5.984], [0.362, 0.319, 13.221], [0.367, 1.914, 6.449], [4.869, 4.063, 5.799], [3.87, 4.126, 12.264], [4.868, 2.918, 8.132], [9.285, 6.987, 6.444], [3.149, 9.836, 9.002], [5.68, 5.476, 13.726], [9.59, 3.572, 8.771], [6.321, 9.27, 5.511], [4.775, 3.008, 11.426], [9.541, 9.507, 8.353], [1.859, 0.463, 11.002], [3.066, 2.214, 6.211], [1.652, 6.553, 11.179], [0.346, 6.641, 6.053], [5.226, 4.194, 20.574], [8.27, 5.109, 20.213], [6.582, 0.782, 21.011], [3.122, 0.8, 23.057], [10.187, 0.811, 20.996], [8.372, 9.892, 22.578], [4.937, 10.132, 20.434], [6.621, 7.487, 24.591], [1.115, 10.134, 16.746], [4.188, 3.014, 15.034], [10.098, 5.628, 20.919], [8.396, 1.584, 20.367], [10.122, 6.048, 23.068], [3.118, 4.674, 24.542], [8.375, 3.383, 24.164], [4.887, 7.796, 17.919], [4.873, 8.635, 24.162], [0.475, 4.795, 18.223], [1.373, 7.164, 22.776], [4.87, 1.919, 22.771], [4.872, 7.166, 22.773], [3.12, 9.924, 24.525], [7.091, 3.396, 20.379], [8.24, 8.839, 20.454], [9.829, 7.318, 16.993], [8.527, 8.775, 14.26], [6.544, 5.799, 20.973], [10.271, 8.575, 20.49], [10.12, 7.486, 24.591], [3.122, 6.047, 23.068], [3.013, 0.639, 20.914], [1.39, 5.007, 20.239], [8.323, 10.426, 19.307], [1.484, 0.246, 18.632], [6.621, 6.05, 23.065], [2.977, 1.808, 19.131], [10.126, 2.234, 24.585], [10.067, 2.954, 14.072], [8.372, 8.638, 24.163], [3.255, 5.747, 20.916], [8.377, 4.642, 22.585], [1.376, 1.918, 22.766], [1.367, 9.89, 22.578], [1.842, 3.163, 19.974], [6.624, 9.93, 24.534], [3.172, 8.717, 20.31], [4.877, 9.891, 22.579], [10.127, 4.676, 24.542], [1.266, 9.789, 20.495], [3.122, 2.23, 24.591], [7.915, 1.207, 14.139], [10.379, 4.935, 15.785], [4.867, 4.64, 22.586], [4.871, 3.383, 24.166], [2.239, 0.945, 15.751], [6.622, 4.677, 24.536], [5.235, 9.502, 16.939], [7.983, 7.054, 17.321], [1.136, 6.471, 16.918], [9.358, 3.102, 19.373], [8.37, 7.167, 22.774], [10.124, 0.799, 23.058], [6.622, 2.236, 24.587], [1.372, 8.634, 24.162], [6.622, 0.801, 23.059], [3.124, 7.484, 24.594], [10.121, 9.928, 24.533], [8.373, 1.918, 22.771], [8.152, 7.103, 19.373], [3.271, 3.007, 17.497], [1.375, 3.383, 24.164], [1.372, 4.639, 22.583], [8.491, 5.15, 13.858], [1.159, 3.981, 10.32], [7.051, 6.13, 15.848], [1.938, 6.521, 18.827], [4.449, 0.116, 18.474], [0.662, 7.727, 13.449], [8.25, 4.968, 18.043], [9.782, 0.098, 16.395], [4.621, 2.482, 19.924], [2.335, 2.612, 14.827], [4.37, 4.422, 16.894], [8.605, 10.367, 11.872], [4.778, 0.649, 13.73], [6.188, 8.656, 20.398], [9.338, 1.538, 12.787], [9.066, 8.601, 12.444], [9.602, 3.718, 17.507], [2.906, 5.448, 16.37], [8.062, 10.24, 15.545], [4.631, 5.166, 18.821], [1.796, 8.332, 16.665], [3.798, 7.073, 19.368], [6.307, 0.654, 16.041], [6.015, 2.006, 14.332]]}, "structure_after_r2SCAN": {"cell_angstrom": [10.5, 10.5, 30.0], "elements": "O O Si O O O O O O Si Si O Si Si Si O O O Si O O O Si O O O Si Si O O Si O O O Si O Si O O Si O O O O O Si O Si O Si Si O O Si Si Si O O O O O Si O O O O Si Si O O O O Hf Hf O Hf O O Hf O Hf O O Hf Hf O Hf O Hf O O O O O O Hf O O O O O Hf O Hf O O Hf Hf O O Hf O O O O O O O O O Hf O O O O Hf O O Hf Hf Hf O O Hf O Hf Hf O O O O O Hf O O O O O O O O O O Te Te O O O Sn Te Te O Sn O O Sn O Sn", "tags": "100001000111110101000100000111101001000111011101100111001001000100101010111212121111222121222211111122111121212122212122121122121111222222221122111111111111111111111111", "positions_angstrom": [[5.39, 4.051, 10.334], [2.27, 1.735, 8.596], [4.449, 5.534, 6.398], [8.019, 7.15, 5.406], [8.524, 3.012, 6.63], [9.645, 5.558, 10.375], [5.318, 6.712, 5.658], [0.569, 9.319, 8.846], [6.514, 10.289, 7.896], [2.88, 0.812, 9.775], [3.93, 9.702, 13.513], [5.763, 8.597, 9.898], [9.658, 4.442, 13.971], [1.501, 0.426, 12.461], [6.81, 8.898, 8.714], [6.81, 8.947, 16.69], [5.598, 1.404, 6.033], [8.337, 9.01, 9.343], [6.651, 0.181, 6.298], [6.735, 7.722, 7.604], [9.37, 0.597, 8.05], [4.715, 8.923, 12.337], [8.494, 4.187, 7.743], [1.124, 5.967, 8.522], [9.398, 8.479, 7.097], [2.342, 7.92, 7.375], [1.857, 1.486, 7.008], [9.903, 3.902, 10.309], [4.044, 1.65, 10.56], [4.142, 9.052, 14.972], [6.802, 5.056, 14.334], [7.057, 4.287, 8.443], [2.938, 6.075, 13.256], [2.818, 5.676, 6.304], [5.484, 4.293, 8.788], [0.432, 4.906, 13.068], [4.62, 2.615, 6.531], [8.17, 0.663, 5.861], [8.886, 5.684, 7.327], [5.524, 7.948, 11.365], [2.342, 9.72, 13.117], [4.71, 6.544, 11.306], [1.88, 10.378, 6.776], [5.92, 2.551, 12.33], [9.153, 2.881, 11.266], [0.786, 5.737, 10.124], [4.791, 5.529, 7.994], [1.353, 6.293, 12.987], [7.037, 7.724, 11.971], [1.972, 9.331, 8.01], [1.638, 6.504, 7.055], [6.574, 3.628, 15.088], [1.966, 1.923, 12.982], [4.224, 5.492, 12.468], [9.27, 1.555, 6.726], [6.573, 7.714, 5.984], [-0.054, 0.232, 12.866], [0.367, 1.914, 6.449], [4.869, 4.063, 5.799], [3.704, 3.999, 12.044], [4.868, 2.918, 8.132], [9.285, 6.987, 6.444], [3.149, 9.836, 9.002], [5.496, 5.39, 13.45], [9.59, 3.572, 8.771], [6.321, 9.27, 5.511], [4.734, 2.934, 11.319], [9.541, 9.507, 8.353], [1.72, 0.499, 10.873], [3.066, 2.214, 6.211], [1.318, 6.695, 11.347], [0.346, 6.641, 6.053], [4.811, 4.337, 20.278], [7.864, 5.278, 19.907], [6.183, 0.945, 20.711], [2.698, 0.961, 22.751], [9.749, 0.974, 20.697], [7.947, 10.052, 22.272], [4.522, 10.33, 20.146], [6.196, 7.647, 24.285], [0.764, 10.297, 16.554], [3.89, 3.09, 14.762], [9.684, 5.799, 20.604], [7.984, 1.773, 20.05], [9.697, 6.208, 22.762], [2.693, 4.834, 24.236], [7.95, 3.544, 23.858], [4.496, 7.832, 17.635], [4.448, 8.795, 23.856], [0.101, 4.97, 17.865], [0.948, 7.324, 22.47], [4.446, 2.079, 22.465], [4.448, 7.326, 22.467], [2.695, 10.084, 24.219], [6.668, 3.561, 20.039], [7.818, 9.029, 20.104], [9.514, 7.551, 16.726], [8.157, 8.901, 14.166], [6.122, 5.95, 20.667], [9.848, 8.756, 20.173], [9.696, 7.646, 24.285], [2.697, 6.207, 22.762], [2.595, 0.822, 20.625], [0.959, 5.218, 19.837], [7.902, 10.628, 18.959], [1.075, 0.461, 18.398], [6.196, 6.211, 22.759], [2.574, 1.99, 18.844], [9.701, 2.394, 24.278], [9.756, 2.819, 14.043], [7.947, 8.798, 23.857], [2.833, 5.919, 20.603], [7.952, 4.803, 22.279], [0.951, 2.078, 22.46], [0.943, 10.05, 22.272], [1.465, 3.371, 19.636], [6.2, 10.09, 24.228], [2.745, 8.897, 20.029], [4.453, 10.051, 22.273], [9.702, 4.836, 24.236], [0.854, 9.948, 20.207], [2.697, 2.391, 24.285], [7.571, 1.2, 14.049], [9.886, 4.997, 15.519], [4.443, 4.8, 22.279], [4.447, 3.543, 23.86], [1.951, 1.055, 15.589], [6.198, 4.837, 24.23], [4.814, 9.558, 16.73], [7.693, 7.143, 17.007], [0.812, 6.735, 16.314], [8.98, 3.317, 19.127], [7.946, 7.327, 22.468], [9.699, 0.959, 22.752], [6.197, 2.397, 24.281], [0.948, 8.794, 23.856], [6.197, 0.961, 22.753], [2.7, 7.644, 24.288], [9.697, 10.088, 24.227], [7.949, 2.078, 22.465], [7.76, 7.26, 19.07], [2.956, 3.152, 17.177], [0.95, 3.543, 23.858], [0.948, 4.799, 22.277], [8.204, 4.975, 13.453], [1.044, 4.12, 10.421], [6.936, 6.219, 15.435], [1.55, 6.682, 18.458], [4.012, 0.227, 18.183], [0.787, 7.16, 14.238], [7.879, 5.102, 17.731], [9.415, 0.255, 16.268], [4.229, 2.6, 19.645], [2.038, 2.709, 14.677], [4.038, 4.608, 16.655], [8.027, 10.456, 11.721], [4.396, 0.72, 13.542], [5.767, 8.85, 20.048], [8.942, 1.557, 12.667], [8.583, 8.773, 12.348], [9.251, 3.859, 17.226], [2.573, 5.57, 16.104], [7.701, 10.338, 15.505], [4.212, 5.269, 18.525], [1.557, 8.57, 16.506], [3.346, 7.246, 19.082], [5.922, 0.746, 15.932], [5.68, 2.024, 14.256]]}, "run_times": ["melt and quench of 2 cells with the learned potential PET-MAD, 64 runs (168 atoms): 2,907 to 5,144 s each on 4 vCPUs (AMD EPYC).", "r²SCAN relaxation, 128 runs (168 atoms): 144 to 926 s each on 16 vCPUs (AMD EPYC, Intel Xeon).", "HSE06 single point, 4 runs (168 atoms): 432 to 620 s each on 16 vCPUs (AMD EPYC)."]}